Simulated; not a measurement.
{"formula": "V4O3F9", "space_group": "P1", "property": "Bader charges", "method": {"name": "r²SCAN+U (U = 1 eV on V), with Bader's analysis of the density", "program": "our DFT code", "known_error": "In our tests on over 100 crystals, our DFT code's and VASP's mean charges of an element differed by 0.01 e in the median, and by about 0.3 e at most, in perchlorates, where our DFT code's match a calculation with all the electrons."}, "notes": ["Sites are numbered by element in the order of the structure's list, and are given only where an element's atoms differ by 0.05 e or more.", "A Bader charge is not an oxidation state: in a salt it's usually smaller, and in an alloy it also counts how the atoms share the space.", "Our own script averages the atoms' charges, and gives any maximum of the density on a bond between two like atoms of a non-metal or metalloid to those atoms.", "The remaining notes are on the crystal's structure and ground state.", "In our tests on five chlorides and bromides, the gap in r²SCAN with a U was up to 1.5 eV too narrow. We have tested no fluoride, whose gap may be several eV too narrow.", "r²SCAN+U can choose the wrong magnetic order, or give one to a crystal that really has none."], "caution": "The crystal's structure or ground state is in some doubt; see the notes after the results.", "values": {"mean_charges_e": {"V": 2.28, "O": -0.9, "F": -0.71}, "charges_of_unlike_sites_e": {"V1": 2.31, "V2": 2.2, "V3": 2.32, "V4": 2.29, "V5": 2.32, "V6": 2.29, "V7": 2.19, "V8": 2.29}, "mean_basin_volumes_Å3": {"V": 7.1, "O": 14.8, "F": 13.9}}, "structure": {"cell": {"a": 5.124, "b": 5.29, "c": 17.064, "alpha": 89.1, "beta": 81.83, "gamma": 61.17}, "sites": [["V", "1a", 0, 0, 0], ["V", "1a", 0.0147, 0.5127, 0.5066], ["V", "1a", 0.2263, 0.4231, 0.1251], ["V", "1a", 0.2473, 0.8662, 0.6316], ["V", "1a", 0.4726, 0.796, 0.2567], ["V", "1a", 0.506, 0.2391, 0.7625], ["V", "1a", 0.7571, 0.6554, 0.8822], ["V", "1a", 0.7851, 0.1598, 0.3807], ["O", "1a", 0.0506, 0.6969, 0.0711], ["O", "1a", 0.114, 0.977, 0.2952], ["O", "1a", 0.1143, 0.6843, 0.5909], ["O", "1a", 0.5434, 0.9726, 0.8187], ["O", "1a", 0.9114, 0.3444, 0.4236], ["O", "1a", 0.9371, 0.8458, 0.9256], ["F", "1a", 0.04, 0.2099, 0.5726], ["F", "1a", 0.0758, 0.4882, 0.7933], ["F", "1a", 0.0825, 0.1756, 0.0905], ["F", "1a", 0.4292, 0.1029, 0.6703], ["F", "1a", 0.4305, 0.2865, 0.4641], ["F", "1a", 0.4376, 0.8015, 0.971], ["F", "1a", 0.4382, 0.5969, 0.1685], ["F", "1a", 0.4778, 0.0837, 0.1876], ["F", "1a", 0.4803, 0.5773, 0.6996], ["F", "1a", 0.543, 0.4531, 0.3153], ["F", "1a", 0.584, 0.23, 0.0436], ["F", "1a", 0.5796, 0.4412, 0.8452], ["F", "1a", 0.597, 0.7368, 0.5487], ["F", "1a", 0.6122, 0.9299, 0.3369], ["F", "1a", 0.9237, 0.5541, 0.2169], ["F", "1a", 0.9345, 0.0623, 0.7208], ["F", "1a", 0.986, 0.8178, 0.441], ["F", "1a", 0.9938, 0.321, 0.9444]], "relaxed_in": "r²SCAN+U (U = 1 eV on V)", "starting_structure": "a calculated one from the Materials Project"}, "ground_state": {"method": "r²SCAN+U", "program": "our DFT code", "energy_above_hull_meV_per_atom": 1, "magnetic_order": "ferromagnetic", "kind_of_order_is_decided_in_this_method": false}, "notes_on_the_results": {"notes": ["The remaining notes are on the crystal's structure and ground state.", "The magnetic order is undecided, since the lowest states are too close to rank with confidence."]}, "run_times": {"this_property": ["Our DFT code, r²SCAN+U single point with Bader charges (32 atoms, 112 k-points, spin-polarised): 4.7 min on 16 vCPUs (AMD EPYC)."]}}